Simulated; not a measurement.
{"formula": "KTaV2O8", "space_group": "Pnma", "property": "electric field gradients and quadrupole couplings", "method": {"name": "r²SCAN", "program": "dft", "known_error": "In our tests on 74 crystals, 83 quadrupole couplings of various elements lay typically 10% from the measured ones, and within 25% four times in five, though small ones can be far off."}, "notes": ["The gradients are for atoms at rest. Vzz is the tensor's principal value of largest size. A coupling is the size of eQVzz/h, for the isotope's tabulated quadrupole moment Q (Stone, IAEA, INDC(NDS)-0833, 2021). A site's number counts its element's sites in the structure's order.", "Spin–orbit coupling is left out, which can move the gradients at and beside Ta. In our tests it moved some heavy elements' by next to nothing, and Bi's in Bi₂Se₃ by over half.", "The remaining notes are on the crystal's structure and ground state.", "In a chromate or an alkali metal's vanadate, the gap in r²SCAN can be too wide, as four were by 15 to 23% in our tests."], "caution": "Some of these results are doubtful; see the notes after them.", "values": {"sites": {"K": {"Vzz_1e21_V_per_m2": 1.14, "asymmetry": 0.69, "isotope": "39K", "quadrupole_coupling_size_MHz": 1.66, "highest_NQR_line_MHz": 0.895}, "Ta": {"Vzz_1e21_V_per_m2": -4.28, "asymmetry": 0.78, "isotope": "181Ta", "quadrupole_coupling_size_MHz": 328, "highest_NQR_line_MHz": 65.7}, "V1": {"Vzz_1e21_V_per_m2": -1.18, "asymmetry": 0.12, "Vzz_axis": "towards a neighbouring O", "isotope": "51V", "quadrupole_coupling_size_MHz": 1.48, "highest_NQR_line_MHz": 0.316}, "V2": {"Vzz_1e21_V_per_m2": 3.68, "asymmetry": 0.53, "Vzz_axis": "along b", "isotope": "51V", "quadrupole_coupling_size_MHz": 4.63, "highest_NQR_line_MHz": 0.963}, "O1": {"Vzz_1e21_V_per_m2": -0.34, "asymmetry": 0.08, "isotope": "17O", "quadrupole_coupling_size_MHz": 0.21, "highest_NQR_line_MHz": 0.063}, "O2": {"Vzz_1e21_V_per_m2": -3.06, "asymmetry": 1.0, "isotope": "17O", "quadrupole_coupling_size_MHz": 1.89, "highest_NQR_line_MHz": 0.501}, "O3": {"Vzz_1e21_V_per_m2": -0.52, "asymmetry": 0.92, "isotope": "17O", "quadrupole_coupling_size_MHz": 0.323, "highest_NQR_line_MHz": 0.087}, "O4": {"Vzz_1e21_V_per_m2": -3.18, "asymmetry": 0.99, "isotope": "17O", "quadrupole_coupling_size_MHz": 1.97, "highest_NQR_line_MHz": 0.522}, "O5": {"Vzz_1e21_V_per_m2": 3.18, "asymmetry": 0.58, "isotope": "17O", "quadrupole_coupling_size_MHz": 1.97, "highest_NQR_line_MHz": 0.558}, "O6": {"Vzz_1e21_V_per_m2": 3.1, "asymmetry": 0.87, "isotope": "17O", "quadrupole_coupling_size_MHz": 1.92, "highest_NQR_line_MHz": 0.519}}}, "structure": {"cell": {"a": 15.111, "b": 5.583, "c": 8.632}, "sites": [["K", "4c", 0.1249, 0.25, 0.0498], ["Ta", "4c", 0.3786, 0.25, 0.1763], ["V", "4c", 0.2122, 0.25, 0.4766], ["V", "4c", 0.4765, 0.25, 0.7867], ["O", "4c", 0.1306, 0.25, 0.3578], ["O", "4c", 0.3109, 0.25, 0.3697], ["O", "4c", 0.3936, 0.25, 0.6698], ["O", "4c", 0.4429, 0.25, 0.9782], ["O", "8d", 0.0432, 0.0014, 0.759], ["O", "8d", 0.2044, 0.5075, 0.5905]], "relaxed_in": "r²SCAN", "starting_structure": "a calculated one from the Materials Project"}, "ground_state": {"method": "r²SCAN", "program": "dft", "energy_above_hull_meV_per_atom": 0, "magnetic_order": "none"}, "notes_on_the_results": {"notes": ["By Löwdin's projections, V1's d orbitals hold 3.26 electrons, and dxy + dx²−y² − (dxz + dyz)/2 − dz² is −0.20, with z along the axis of Vzz; V2's d orbitals hold 3.25 electrons, and dxy + dx²−y² − (dxz + dyz)/2 − dz² is +0.16, with z along the axis of Vzz. These counts move charge from anions to cations, so they compare only between sites with like neighbours, and to about 0.03 electron. A positive imbalance makes Vzz more positive, but uneven p orbitals, which aren't counted, often outweigh it.", "Where the asymmetry is near 1, Vzz's sign and axis say little."]}, "run_times": {"this_property": ["r²SCAN single point with electric field gradients (48 atoms, 60 k-points): 33 s on 16 vCPUs (Intel Xeon).", "r²SCAN single point (48 atoms, 60 k-points): 62 s on 16 vCPUs (Intel Xeon).", "Together these used 25 vCPU-minutes."]}}